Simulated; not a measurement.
{"series": "on α-cristobalite SiO₂(101) with 4.9 single silanols per nm²: AlCl₃ monomer loses one Cl after another, the first as it arrives from the gas", "what_changes": "the number of ligands already lost", "about": "These values are gathered from the members' own records, and the series may have further members that aren't given here. A pair of members is compared in the methods that have both. The methods disagree on it if two put it in opposite orders, each by more than any stated margin, and it's otherwise too close to tell if one is within that margin. Signs are counted likewise. A percentage is null where the mean size is within the margin. Agreement between methods doesn't show that they're right.", "quantities": [{"quantity": "the barrier from the lowest earlier minimum on the surface to the saddle, in eV", "methods_and_checks": ["Plane-wave PAW DFT on slabs in the DFT code, with no zero-point terms. A learned potential proposed the structures, r²SCAN+rVV10 converged them, and any other method is a single point on those. This sort of step missed our check against measurements. Against 4 measured apparent activation energies, of silanes with silica's OH and of water with Al–CH₃, with zero-point terms added, r²SCAN+rVV10 was off by 0.27 eV on average (31% of their mean size), and too low in 2. On the same structures the error was 0.26 eV (30%) in HSE06-D3(BJ), 0.28 eV (33%) in rev-vdW-DF2, 0.48 eV (56%) in RPBE. Of 5 differences over 0.3 eV between those cases, r²SCAN+rVV10 had the right sign in 3, and was off by 0.45 eV (55%) on average. One reference was measured in supercritical CO₂, and one is our slope through two measured rates. No barrier of a metal precursor, or on a nitride, was checked. As a rough test of energies, one molecule's ligand exchanges in r²SCAN+rVV10 released this share of a whole cycle's measured heat, which includes the film's condensation: 72% for Al₂O₃. RPBE has no dispersion term, so can put a state that dispersion binds, as it does a large adsorbed molecule, far too high. The methods' agreement is therefore also counted without it. A value “on a cluster” is a hybrid's on the slab, corrected to the named method on a cluster that is cut from it, and so isn't independent of that hybrid's."], "members": [{"member": "0", "note": "Its own record lists a doubt.", "r²SCAN+rVV10": 0.6, "CCSD(T) on a cluster": 0.7, "HSE06-D3(BJ)": 0.62, "rev-vdW-DF2": 0.59, "RPBE": 0.8, "ωB97M-V": 0.67}, {"member": "1", "note": "Its own record lists a doubt.", "r²SCAN+rVV10": 1.29, "CCSD(T) on a cluster": 1.32, "HSE06-D3(BJ)": 1.3, "rev-vdW-DF2": 1.17, "RPBE": 1.09, "ωB97M-V": 1.32}], "agreement": {"margin": 0.03, "all methods but CCSD(T) on a cluster and RPBE": {"on_each_member's_sign": {"agree": 2, "disagree": 0}, "on_each_pair's_order": {"agree": 1, "disagree": 0}}, "all methods": {"on_each_member's_sign": {"agree": 2, "disagree": 0}, "on_each_pair's_order": {"agree": 1, "disagree": 0}}, "HSE06-D3(BJ) against r²SCAN+rVV10": {"on_each_member's_sign": {"agree": 2, "disagree": 0}, "on_each_pair's_order": {"agree": 1, "disagree": 0}, "mean_difference": 0.015, "mean_absolute_difference_as_percent_of_the_mean_size": 1.6, "mean_absolute_difference_in_changes_between_members_as_percent_of_their_mean_size": 1.4}, "rev-vdW-DF2 against r²SCAN+rVV10": {"on_each_member's_sign": {"agree": 2, "disagree": 0}, "on_each_pair's_order": {"agree": 1, "disagree": 0}, "mean_difference": -0.065, "mean_absolute_difference_as_percent_of_the_mean_size": 6.9, "mean_absolute_difference_in_changes_between_members_as_percent_of_their_mean_size": 15.9}, "ωB97M-V against r²SCAN+rVV10": {"on_each_member's_sign": {"agree": 2, "disagree": 0}, "on_each_pair's_order": {"agree": 1, "disagree": 0}, "mean_difference": 0.05, "mean_absolute_difference_as_percent_of_the_mean_size": 5.3, "mean_absolute_difference_in_changes_between_members_as_percent_of_their_mean_size": 5.8}, "CCSD(T) on a cluster against r²SCAN+rVV10": {"on_each_member's_sign": {"agree": 2, "disagree": 0}, "on_each_pair's_order": {"agree": 1, "disagree": 0}, "mean_difference": 0.065, "mean_absolute_difference_as_percent_of_the_mean_size": 6.9, "mean_absolute_difference_in_changes_between_members_as_percent_of_their_mean_size": 10.1}, "RPBE against r²SCAN+rVV10": {"on_each_member's_sign": {"agree": 2, "disagree": 0}, "on_each_pair's_order": {"agree": 1, "disagree": 0}, "mean_difference": 0.0, "mean_absolute_difference_as_percent_of_the_mean_size": 21.2, "mean_absolute_difference_in_changes_between_members_as_percent_of_their_mean_size": 58.0}}}, {"quantity": "the largest rise on the whole way from the reactants to the products, any desorption included, in eV", "methods_and_checks": ["Plane-wave PAW DFT on slabs in the DFT code, with no zero-point terms. A learned potential proposed the structures, r²SCAN+rVV10 converged them, and any other method is a single point on those. This sort of step missed our check against measurements. Against 4 measured apparent activation energies, of silanes with silica's OH and of water with Al–CH₃, with zero-point terms added, r²SCAN+rVV10 was off by 0.27 eV on average (31% of their mean size), and too low in 2. On the same structures the error was 0.26 eV (30%) in HSE06-D3(BJ), 0.28 eV (33%) in rev-vdW-DF2, 0.48 eV (56%) in RPBE. Of 5 differences over 0.3 eV between those cases, r²SCAN+rVV10 had the right sign in 3, and was off by 0.45 eV (55%) on average. One reference was measured in supercritical CO₂, and one is our slope through two measured rates. No barrier of a metal precursor, or on a nitride, was checked. As a rough test of energies, one molecule's ligand exchanges in r²SCAN+rVV10 released this share of a whole cycle's measured heat, which includes the film's condensation: 72% for Al₂O₃. RPBE has no dispersion term, so can put a state that dispersion binds, as it does a large adsorbed molecule, far too high. The methods' agreement is therefore also counted without it. A value “on a cluster” is a hybrid's on the slab, corrected to the named method on a cluster that is cut from it, and so isn't independent of that hybrid's."], "members": [{"member": "0", "note": "Its own record lists a doubt.", "r²SCAN+rVV10": 0.6, "CCSD(T) on a cluster": 0.7, "HSE06-D3(BJ)": 0.62, "rev-vdW-DF2": 0.59, "RPBE": 0.8, "ωB97M-V": 0.67}, {"member": "1", "note": "Its own record lists a doubt.", "r²SCAN+rVV10": 1.48, "CCSD(T) on a cluster": 1.38, "HSE06-D3(BJ)": 1.5, "rev-vdW-DF2": 1.36, "RPBE": 1.09, "ωB97M-V": 1.43}], "agreement": {"margin": 0.03, "all methods but CCSD(T) on a cluster and RPBE": {"on_each_member's_sign": {"agree": 2, "disagree": 0}, "on_each_pair's_order": {"agree": 1, "disagree": 0}}, "all methods": {"on_each_member's_sign": {"agree": 2, "disagree": 0}, "on_each_pair's_order": {"agree": 1, "disagree": 0}}, "HSE06-D3(BJ) against r²SCAN+rVV10": {"on_each_member's_sign": {"agree": 2, "disagree": 0}, "on_each_pair's_order": {"agree": 1, "disagree": 0}, "mean_difference": 0.02, "mean_absolute_difference_as_percent_of_the_mean_size": 1.9, "mean_absolute_difference_in_changes_between_members_as_percent_of_their_mean_size": 0.0}, "rev-vdW-DF2 against r²SCAN+rVV10": {"on_each_member's_sign": {"agree": 2, "disagree": 0}, "on_each_pair's_order": {"agree": 1, "disagree": 0}, "mean_difference": -0.065, "mean_absolute_difference_as_percent_of_the_mean_size": 6.2, "mean_absolute_difference_in_changes_between_members_as_percent_of_their_mean_size": 12.5}, "ωB97M-V against r²SCAN+rVV10": {"on_each_member's_sign": {"agree": 2, "disagree": 0}, "on_each_pair's_order": {"agree": 1, "disagree": 0}, "mean_difference": 0.01, "mean_absolute_difference_as_percent_of_the_mean_size": 5.8, "mean_absolute_difference_in_changes_between_members_as_percent_of_their_mean_size": 13.6}, "CCSD(T) on a cluster against r²SCAN+rVV10": {"on_each_member's_sign": {"agree": 2, "disagree": 0}, "on_each_pair's_order": {"agree": 1, "disagree": 0}, "mean_difference": 0.0, "mean_absolute_difference_as_percent_of_the_mean_size": 9.6, "mean_absolute_difference_in_changes_between_members_as_percent_of_their_mean_size": 22.7}, "RPBE against r²SCAN+rVV10": {"on_each_member's_sign": {"agree": 2, "disagree": 0}, "on_each_pair's_order": {"agree": 1, "disagree": 0}, "mean_difference": -0.095, "mean_absolute_difference_as_percent_of_the_mean_size": 28.4, "mean_absolute_difference_in_changes_between_members_as_percent_of_their_mean_size": 67.0}}}, {"quantity": "the reaction energy, in eV", "methods_and_checks": ["Plane-wave PAW DFT on slabs in the DFT code, with no zero-point terms. A learned potential proposed the structures, r²SCAN+rVV10 converged them, and any other method is a single point on those. This sort of step missed our check against measurements. Against 4 measured apparent activation energies, of silanes with silica's OH and of water with Al–CH₃, with zero-point terms added, r²SCAN+rVV10 was off by 0.27 eV on average (31% of their mean size), and too low in 2. On the same structures the error was 0.26 eV (30%) in HSE06-D3(BJ), 0.28 eV (33%) in rev-vdW-DF2, 0.48 eV (56%) in RPBE. Of 5 differences over 0.3 eV between those cases, r²SCAN+rVV10 had the right sign in 3, and was off by 0.45 eV (55%) on average. One reference was measured in supercritical CO₂, and one is our slope through two measured rates. No barrier of a metal precursor, or on a nitride, was checked. As a rough test of energies, one molecule's ligand exchanges in r²SCAN+rVV10 released this share of a whole cycle's measured heat, which includes the film's condensation: 72% for Al₂O₃. RPBE has no dispersion term, so can put a state that dispersion binds, as it does a large adsorbed molecule, far too high. The methods' agreement is therefore also counted without it. A value “on a cluster” is a hybrid's on the slab, corrected to the named method on a cluster that is cut from it, and so isn't independent of that hybrid's."], "members": [{"member": "0", "note": "Its own record lists a doubt.", "r²SCAN+rVV10": -1.33, "CCSD(T) on a cluster": -1.37, "HSE06-D3(BJ)": -1.35, "rev-vdW-DF2": -1.19, "RPBE": -0.6, "ωB97M-V": -1.33}, {"member": "1", "note": "Its own record lists a doubt.", "r²SCAN+rVV10": 1.37, "HSE06-D3(BJ)": 1.41, "rev-vdW-DF2": 1.28, "RPBE": 1.04, "ωB97M-V": 1.32}], "agreement": {"margin": 0.03, "all methods but CCSD(T) on a cluster and RPBE": {"on_each_member's_sign": {"agree": 2, "disagree": 0}, "on_each_pair's_order": {"agree": 1, "disagree": 0}}, "all methods": {"on_each_member's_sign": {"agree": 2, "disagree": 0}, "on_each_pair's_order": {"agree": 1, "disagree": 0}}, "HSE06-D3(BJ) against r²SCAN+rVV10": {"on_each_member's_sign": {"agree": 2, "disagree": 0}, "on_each_pair's_order": {"agree": 1, "disagree": 0}, "mean_difference": 0.01, "mean_absolute_difference_as_percent_of_the_mean_size": 2.2, "mean_absolute_difference_in_changes_between_members_as_percent_of_their_mean_size": 2.2}, "rev-vdW-DF2 against r²SCAN+rVV10": {"on_each_member's_sign": {"agree": 2, "disagree": 0}, "on_each_pair's_order": {"agree": 1, "disagree": 0}, "mean_difference": 0.025, "mean_absolute_difference_as_percent_of_the_mean_size": 8.5, "mean_absolute_difference_in_changes_between_members_as_percent_of_their_mean_size": 8.5}, "ωB97M-V against r²SCAN+rVV10": {"on_each_member's_sign": {"agree": 2, "disagree": 0}, "on_each_pair's_order": {"agree": 1, "disagree": 0}, "mean_difference": -0.025, "mean_absolute_difference_as_percent_of_the_mean_size": 1.9, "mean_absolute_difference_in_changes_between_members_as_percent_of_their_mean_size": 1.9}, "RPBE against r²SCAN+rVV10": {"on_each_member's_sign": {"agree": 2, "disagree": 0}, "on_each_pair's_order": {"agree": 1, "disagree": 0}, "mean_difference": 0.2, "mean_absolute_difference_as_percent_of_the_mean_size": 39.3, "mean_absolute_difference_in_changes_between_members_as_percent_of_their_mean_size": 39.3}}}]}